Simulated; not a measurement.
{"material": "Pd₂Si on InAlP₂(110)", "family": "semiconductors under one contact", "design": {"semiconductor": "InAlP2", "face": "(110)", "contact": "Pd2Si"}, "name": "Pd₂Si on InAlP₂(110)", "semiconductor": "InAlP2", "semiconductor_face": "(110)", "contact": "Pd2Si", "contact_structure": "Fe₂P type", "contact_space_group": "P-62m", "spin": "none, so any magnetic order is left out", "terminating_element": null, "segregated_element": null, "method": "Periodic cells of alternating semiconductor and contact, each with two interfaces and its own orientation of the contact, which takes the strain. The learned potential PET-MAD chose each cell's endings and arrangement. Our DFT code then relaxed all but the semiconductor's middle in r²SCAN (PAW, 480 eV). A barrier joins r²SCAN's Fermi level to the bulk's HSE06 band edges through the electrostatic potential in that middle, with spin–orbit coupling in the valence edge. It and the interface energy are means of the cell's two interfaces. The interface energy is against the bulk semiconductor and the strained contact, whose strain energy is the learned potential's, at the chemical potentials given, which are in the middle of any range that is left free, and against the pure element for any added atoms. That with no reservoir has each cell at the potentials that favour it least, of those that the two crystals allow with the difference between the two mixed elements held as given. A relaxation has settled once its forces are under 0.12 eV/Å and the next step promises under 0.03 eV, or once they are under 0.35 eV/Å and two steps have gained under 0.03 eV.", "check_against_measurements": {"summary": "The calculated electron barriers were compared with 84 published values, for cleanly laid metals and a few silicides on 16 semiconductors, and their difference between two semiconductors under one contact was 0.42 eV off (root mean square), or 0.38 eV without two partly finished cases. Diamond, SiC, GaN and ZnO were then set aside, as their barriers had been 0.6 to 1.2 eV off in separate checks of changing the contact, and on the other eleven it was 0.30 eV off, against 0.58 eV for predicting none, with barriers that were 0.16 eV too low on average, and nearly 0.4 eV on ZnS, ZnTe and CdTe. The difference between two contacts on one III–V crystal was worse than predicting none, and so was that between two nitrides or other such compounds on Si or Ge. On Ge, counting a later comparison, six of the seven contacts that were calculated under 0.35 eV measure 0.49 to 0.60. The ordered alloys, InAs, GaSb, AlSb, AlP, BP, BAs, BeTe, CdSe, the polar faces of CdS, compound contacts on any of these but Si and Ge, hole barriers, interface energies and the effect of changing the face are unchecked.", "properties": {"electron barrier": {"bar": "missed, with an error in a change of 0.42 eV, against a bar of 0.40 and 1.50 for predicting no change, once two partly finished cases are counted", "least_change_taken_as_resolved": "0.45 eV"}}, "failed": {"a barrier's change between two contacts on one III–V crystal": "an error in a change of 0.22 eV, against a bar of 0.40 and 0.17 for predicting no change", "a barrier's change between two nitrides or other such compounds on Si or Ge": "an error in a change of 0.36 eV, against a bar of 0.40 and 0.26 for predicting no change"}}, "notes": ["every interface is clean and at 0 K; the search lets the outer 3 to 4 Å of each crystal mix, which for a reactive metal can take up most or all of the contact, as that may be only 11 Å thick", "the search is short and can miss the lowest arrangement, and the barriers have no image lowering or band bending", "the k-mesh is shifted to leave out the zone's centre, so states at a band's very edge aren't sampled; a negative barrier means that the Fermi level lies in the band, and its size is rough", "VASP supplied the band edges' small steps from the k-mesh to the true extrema, and the spin–orbit shift", "the two mixed elements' chemical potentials differ as the energies of formation of InP and AlP do, or as nearly as the contact allows", "InAlP₂ is an ordered crystal, which stands for the alloy with equal parts"], "caution": "Some of these results are doubtful; see the notes after them.", "electron_barrier_eV": 1.26, "hole_barrier_eV": 0.97, "hse06_band_gap_eV": 2.23, "interface_energy_J_per_m2": 1.0, "interface_energy_with_no_reservoir_J_per_m2": 1.56, "values_are": "means over the cells", "cells_without_a_result": 0, "barrier_standard_error_eV": 0.08, "barrier_standard_error_is": "from the 0.14 eV by which such a contact's cells usually scatter", "chemical_potentials_against_the_elements_eV": {"In": -0.36, "Al": -1.1, "P": -0.36, "Pd": -0.52, "Si": -1.04}, "cells": [{"contact_face": "(10-10)", "contact_strains_percent": [3.2, -2.4], "area_angstrom2": 114.2, "formula": "Al30In37P65Pd81Si35", "electron_barrier_eV": 1.29, "hole_barrier_eV": 0.94, "interface_energy_J_per_m2": 1.07, "rough_electron_barriers_at_the_semiconductors_upper_and_lower_faces_from_the_field_in_its_middle_eV": [1.16, 1.42], "k_mesh": [4, 2, 1], "largest_force_eV_per_angstrom": 0.064, "relaxation_settled": true, "thickest_mixed_layer_angstrom": 1.5, "contact_atoms": 116, "contact_atoms_over_3.6_angstrom_from_the_semiconductors": 75, "structure_from_the_learned_potential": {"lattice_angstrom": [[-8.024, 5.692, 0.0], [-4.012, -11.384, 0.0], [-0.829, -0.502, 40.969]], "species": ["Pd", "Pd", "Pd", "Pd", "Pd", "Pd", "Pd", "Pd", "Pd", "Pd", "Si", "Si", "Pd", "Si", "Si", "Pd", "Si", "Pd", "Pd", "Pd", "Pd", "Pd", "Pd", "P", "In", "In", "In", "Pd", "Pd", "In", "Pd", "P", "In", "In", "P", "P", "P", "P", "P", "Al", "P", "P", "Al", "P", "Al", "Al", "Al", "In", "In", "In", "In", "P", "In", "P", "P", "P", "P", "Al", "P", "Al", "P", "Al", "P", "Al", "P", "Al", "P", "In", "In", "In", "In", "In", "P", "P", "P", "P", "P", "Al", "P", "Al", "P", "Al", "P", "Al", "P", "Al", "P", "In", "In", "In", "In", "In", "P", "P", "P", "P", "P", "Al", "P", "Al", "P", "Al", "P", "Al", "P", "Al", "P", "In", "In", "In", "In", "In", "P", "P", "P", "P", "P", "Al", "P", "Al", "P", "Al", "P", "Al", "P", "Al", "P", "P", "P", "P", "P", "P", "In", "In", "In", "In", "In", "Al", "Al", "Al", "Al", "P", "P", "Al", "P", "P", "P", "P", "P", "Pd", "P", "In", "In", "In", "In", "P", "In", "Pd", "In", "P", "Pd", "Pd", "Pd", "Pd", "Pd", "Pd", "Pd", "Pd", "Si", "Si", "Pd", "Pd", "Si", "Si", "Si", "Pd", "Pd", "Pd", "Pd", "Pd", "Pd", "Pd", "Pd", "Si", "Si", "Si", "Si", "Si", "Pd", "Pd", "Pd", "Pd", "Pd", "Pd", "Pd", "Pd", "Pd", "Pd", "Si", "Si", "Si", "Si", "Si", "Pd", "Pd", "Pd", "Pd", "Pd", "Pd", "Pd", "Pd", "Pd", "Pd", "Si", "Si", "Si", "Si", "Si", "Pd", "Pd", "Pd", "Pd", "Pd", "Pd", "Pd", "Pd", "Pd", "Pd", "Si", "Si", "Si", "Si", "Si", "Pd", "Pd", "Pd", "Pd", "Pd", "Pd", "Pd", "Pd", "Pd", "Pd", "Si", "Si", "Si", "Si", "Si"], "cartesian_positions_angstrom": [[-6.919, -5.329, -16.49], [-1.217, -0.862, -16.367], [-8.255, 1.185, -16.355], [-6.015, -8.863, -16.357], [-7.421, -2.194, -16.335], [-2.414, -3.092, -15.302], [-8.165, -7.385, -15.184], [-9.534, -0.812, -14.958], [-9.142, -4.055, -14.949], [-3.328, 0.565, -15.066], [-6.084, -3.719, -14.968], [-5.72, -6.913, -15.0], [-6.956, 5.119, -14.869], [-6.863, -0.301, -14.903], [-4.89, -10.41, -14.8], [-5.918, 1.9, -14.839], [-8.087, 3.008, -14.743], [-4.813, -1.694, -14.699], [-3.738, -8.286, -14.596], [-4.077, -5.165, -14.465], [-7.34, -2.323, -13.493], [-6.783, -5.404, -13.48], [-1.483, -1.089, -13.405], [-8.288, 0.014, -12.983], [-3.854, 2.165, -12.924], [-9.344, -6.054, -12.835], [-2.307, -3.854, -12.646], [-5.107, -9.705, -12.529], [-5.57, 0.045, -12.642], [-10.208, -3.137, -12.445], [-7.399, 2.136, -12.362], [-3.675, -1.359, -12.262], [-5.374, -3.396, -12.077], [-4.592, -6.94, -12.197], [-7.606, 4.425, -12.006], [-7.299, -7.046, -11.662], [-8.402, -1.562, -11.506], [-6.106, 1.298, -10.323], [-1.961, 1.265, -10.288], [-4.0, -0.015, -10.213], [-9.988, -4.453, -10.112], [-2.047, -4.405, -10.066], [-8.006, 5.655, -10.001], [-5.936, -4.392, -9.83], [-7.938, -5.695, -9.827], [-8.045, 0.03, -9.812], [-3.981, -5.74, -9.813], [-6.024, -8.658, -8.171], [-6.021, 2.766, -8.151], [-10.01, -2.906, -8.08], [-2.036, -2.814, -8.066], [-3.996, -1.195, -8.088], [-5.968, -2.742, -7.952], [-8.004, 4.357, -8.006], [-8.015, -7.074, -7.936], [-4.015, -7.105, -7.93], [-8.041, -1.326, -7.905], [-8.024, -5.692, -6.018], [-6.018, 1.294, -6.018], [-8.024, 0.0, -6.018], [-10.03, -4.398, -6.018], [-4.012, -5.692, -6.018], [-2.006, 1.294, -6.018], [-4.012, 0.0, -6.018], [-6.018, -4.398, -6.018], [-12.035, -5.692, -6.018], [-2.006, -4.398, -6.018], [-6.018, 2.846, -4.012], [-10.03, -2.846, -4.012], [-6.018, -8.538, -4.012], [-6.018, -2.846, -4.012], [-2.006, -2.846, -4.012], [-8.024, -6.986, -4.012], [-8.024, -1.294, -4.012], [-4.012, -6.986, -4.012], [-4.012, -1.294, -4.012], [-8.024, 4.398, -4.012], [-8.024, -5.692, -2.006], [-6.018, 1.294, -2.006], [-8.024, 0.0, -2.006], [-10.03, -4.398, -2.006], [-4.012, -5.692, -2.006], [-2.006, 1.294, -2.006], [-4.012, 0.0, -2.006], [-6.018, -4.398, -2.006], [-12.035, -5.692, -2.006], [-2.006, -4.398, -2.006], [-6.018, 2.846, 0.0], [-10.03, -2.846, 0.0], [-6.018, -8.538, 0.0], [-6.018, -2.846, 0.0], [-2.006, -2.846, 0.0], [-8.024, -6.986, 0.0], [-8.024, -1.294, 0.0], [-4.012, -6.986, 0.0], [-4.012, -1.294, 0.0], [-8.024, 4.398, 0.0], [-8.024, -5.692, 2.006], [-6.018, 1.294, 2.006], [-8.024, 0.0, 2.006], [-10.03, -4.398, 2.006], [-4.012, -5.692, 2.006], [-2.006, 1.294, 2.006], [-4.012, 0.0, 2.006], [-6.018, -4.398, 2.006], [-12.035, -5.692, 2.006], [-2.006, -4.398, 2.006], [-6.018, 2.846, 4.012], [-10.03, -2.846, 4.012], [-6.018, -8.538, 4.012], [-6.018, -2.846, 4.012], [-2.006, -2.846, 4.012], [-8.024, -6.986, 4.012], [-8.024, -1.294, 4.012], [-4.012, -6.986, 4.012], [-4.012, -1.294, 4.012], [-8.024, 4.398, 4.012], [-8.024, -5.692, 6.018], [-6.018, 1.294, 6.018], [-8.024, 0.0, 6.018], [-10.03, -4.398, 6.018], [-4.012, -5.692, 6.018], [-2.006, 1.294, 6.018], [-4.012, 0.0, 6.018], [-6.018, -4.398, 6.018], [-12.035, -5.692, 6.018], [-2.006, -4.398, 6.018], [-8.023, -7.041, 7.958], [-7.988, 4.32, 7.941], [-8.043, -1.274, 8.022], [-4.02, -7.002, 8.034], [-4.04, -1.232, 8.063], [-2.05, -2.768, 7.948], [-6.018, -2.789, 7.994], [-10.022, -2.858, 8.087], [-6.02, -8.583, 8.071], [-5.999, 2.759, 8.106], [-4.023, -5.544, 9.901], [-8.055, -5.753, 9.929], [-8.086, 0.077, 9.982], [-7.956, 5.555, 9.944], [-2.037, -4.268, 9.949], [-1.966, 1.12, 10.032], [-4.067, -0.056, 10.18], [-10.057, -4.452, 10.107], [-6.101, -4.345, 10.036], [-6.036, 1.284, 10.205], [-7.798, -7.176, 11.793], [-8.67, -0.999, 11.977], [-5.218, -5.892, 12.038], [-7.765, 4.308, 11.988], [-6.027, -2.916, 12.163], [-11.024, -1.985, 12.164], [-2.031, -2.806, 12.056], [-5.757, -8.678, 12.022], [-4.017, -1.168, 12.337], [-5.814, 2.557, 12.504], [-1.656, 0.033, 12.647], [-10.164, -4.966, 12.739], [-3.518, -5.134, 13.438], [-9.21, 0.777, 13.565], [-7.708, -5.834, 13.683], [-8.351, -2.792, 13.515], [-4.506, -8.95, 14.457], [-3.922, -0.094, 14.538], [-7.559, 4.72, 14.658], [-6.659, 1.295, 14.745], [-5.765, -2.261, 14.807], [-7.753, -0.786, 14.769], [-1.588, 0.373, 14.909], [-3.134, -3.502, 15.152], [-5.16, -5.444, 15.048], [-7.253, -4.068, 15.214], [-8.686, 2.638, 15.045], [-6.449, -7.525, 14.935], [-10.617, -1.22, 15.0], [-4.922, 3.383, 15.136], [-9.815, -4.487, 15.335], [-2.81, 1.89, 16.294], [-1.919, -1.417, 16.404], [-9.013, 0.654, 16.447], [-7.586, -6.035, 16.515], [-8.452, -2.358, 16.454], [-4.272, -1.883, 16.717], [-5.13, 1.496, 16.654], [-3.436, -5.362, 16.819], [-10.024, -6.434, 16.715], [-10.878, -2.89, 16.768], [-4.214, -10.661, 16.965], [-5.044, -7.443, 17.047], [-7.39, 2.922, 17.088], [-6.028, -3.849, 17.285], [-6.386, -0.55, 16.936], [-3.42, 0.056, 18.286], [-8.319, -7.948, 18.31], [-2.651, -3.382, 18.254], [-9.144, -4.41, 18.24], [-9.927, -1.083, 18.402], [-1.147, -1.2, 18.671], [-5.993, -9.269, 18.604], [-8.311, 0.92, 18.69], [-6.786, -5.851, 18.725], [-7.539, -2.338, 18.681], [-6.829, 4.9, 18.998], [-3.659, -8.871, 19.058], [-5.971, 1.304, 18.983], [-4.401, -5.469, 19.001], [-5.155, -1.98, 19.05], [-2.661, -1.583, 20.521], [-3.49, 1.839, 20.479], [-9.885, 0.744, 20.522], [-8.378, -5.996, 20.528], [-9.05, -2.777, 20.503], [-10.486, -4.675, 20.568], [-3.122, -7.004, 20.509], [-5.57, 3.281, 20.43], [-3.939, -3.606, 20.496], [-4.773, -0.167, 20.557], [-0.899, 0.54, 20.61], [-5.767, -7.397, 20.482], [-8.071, 2.816, 20.359], [-6.424, -4.051, 20.504], [-7.284, -0.629, 20.578], [-6.842, 4.758, 21.985], [-3.732, -8.717, 22.04], [-6.043, 1.466, 21.961], [-4.311, -5.512, 21.997], [-5.174, -2.088, 21.999], [-1.154, -1.33, 22.385], [-6.035, -9.235, 22.363], [-8.367, 1.021, 22.344], [-6.727, -5.788, 22.324], [-7.519, -2.576, 22.365], [-9.42, -4.394, 22.799], [-9.754, -1.159, 22.679], [-8.257, -7.87, 22.644], [-2.625, -3.385, 22.748], [-3.562, 0.097, 22.713], [-4.32, -10.62, 23.997], [-5.202, -7.225, 23.972], [-7.597, 2.901, 23.881], [-5.626, -4.03, 23.999], [-6.545, -0.527, 23.906], [-10.192, -6.336, 24.292], [-10.857, -2.936, 24.34], [-5.223, 1.63, 24.215], [-3.435, -5.551, 24.307], [-4.345, -1.859, 24.241]]}, "structure_relaxed_in_r2scan": {"lattice_angstrom": [[-8.024, 5.692, 0.0], [-4.012, -11.384, 0.0], [-0.826, -0.5, 40.993]], "species": ["Pd", "Pd", "Pd", "Pd", "Pd", "Pd", "Pd", "Pd", "Pd", "Pd", "Si", "Si", "Pd", "Si", "Si", "Pd", "Si", "Pd", "Pd", "Pd", "Pd", "Pd", "Pd", "P", "In", "In", "In", "Pd", "Pd", "In", "Pd", "P", "In", "In", "P", "P", "P", "P", "P", "Al", "P", "P", "Al", "P", "Al", "Al", "Al", "In", "In", "In", "In", "P", "In", "P", "P", "P", "P", "Al", "P", "Al", "P", "Al", "P", "Al", "P", "Al", "P", "In", "In", "In", "In", "In", "P", "P", "P", "P", "P", "Al", "P", "Al", "P", "Al", "P", "Al", "P", "Al", "P", "In", "In", "In", "In", "In", "P", "P", "P", "P", "P", "Al", "P", "Al", "P", "Al", "P", "Al", "P", "Al", "P", "In", "In", "In", "In", "In", "P", "P", "P", "P", "P", "Al", "P", "Al", "P", "Al", "P", "Al", "P", "Al", "P", "P", "P", "P", "P", "P", "In", "In", "In", "In", "In", "Al", "Al", "Al", "Al", "P", "P", "Al", "P", "P", "P", "P", "P", "Pd", "P", "In", "In", "In", "In", "P", "In", "Pd", "In", "P", "Pd", "Pd", "Pd", "Pd", "Pd", "Pd", "Pd", "Pd", "Si", "Si", "Pd", "Pd", "Si", "Si", "Si", "Pd", "Pd", "Pd", "Pd", "Pd", "Pd", "Pd", "Pd", "Si", "Si", "Si", "Si", "Si", "Pd", "Pd", "Pd", "Pd", "Pd", "Pd", "Pd", "Pd", "Pd", "Pd", "Si", "Si", "Si", "Si", "Si", "Pd", "Pd", "Pd", "Pd", "Pd", "Pd", "Pd", "Pd", "Pd", "Pd", "Si", "Si", "Si", "Si", "Si", "Pd", "Pd", "Pd", "Pd", "Pd", "Pd", "Pd", "Pd", "Pd", "Pd", "Si", "Si", "Si", "Si", "Si", "Pd", "Pd", "Pd", "Pd", "Pd", "Pd", "Pd", "Pd", "Pd", "Pd", "Si", "Si", "Si", "Si", "Si"], "cartesian_positions_angstrom": [[-6.914, -5.343, -16.519], [-1.226, -0.874, -16.381], [-8.248, 1.203, -16.379], [-6.012, -8.848, -16.356], [-7.412, -2.175, -16.357], [-2.434, -3.084, -15.303], [-8.19, -7.388, -15.25], [-9.563, -0.812, -15.054], [-9.1, -4.067, -14.974], [-3.33, 0.556, -15.072], [-6.111, -3.738, -14.973], [-5.709, -6.911, -15.008], [-6.965, 5.17, -14.894], [-6.886, -0.286, -14.942], [-4.903, -10.418, -14.814], [-5.92, 1.893, -14.854], [-8.085, 3.029, -14.788], [-4.859, -1.71, -14.736], [-3.716, -8.313, -14.646], [-4.084, -5.16, -14.466], [-7.371, -2.32, -13.498], [-6.794, -5.438, -13.493], [-1.435, -1.088, -13.401], [-8.363, -0.008, -13.005], [-3.885, 2.154, -12.914], [-9.339, -6.105, -12.858], [-2.313, -3.806, -12.615], [-5.128, -9.727, -12.543], [-5.615, 0.011, -12.689], [-10.25, -3.183, -12.448], [-7.486, 2.147, -12.392], [-3.673, -1.306, -12.224], [-5.34, -3.391, -12.138], [-4.626, -6.962, -12.197], [-7.581, 4.431, -11.968], [-7.31, -7.073, -11.635], [-8.45, -1.56, -11.513], [-6.077, 1.284, -10.309], [-1.945, 1.252, -10.269], [-3.98, -0.019, -10.162], [-9.986, -4.45, -10.106], [-2.051, -4.414, -10.049], [-7.998, 5.649, -9.966], [-5.939, -4.368, -9.871], [-7.937, -5.69, -9.826], [-8.035, 0.036, -9.815], [-3.995, -5.749, -9.833], [-6.025, -8.656, -8.161], [-6.016, 2.756, -8.151], [-10.01, -2.891, -8.068], [-2.032, -2.822, -8.06], [-3.989, -1.21, -8.067], [-5.963, -2.752, -7.956], [-7.999, 4.348, -7.988], [-8.015, -7.07, -7.938], [-4.022, -7.102, -7.931], [-8.033, -1.327, -7.913], [-8.024, -5.692, -6.018], [-6.018, 1.294, -6.018], [-8.024, 0.0, -6.018], [-10.03, -4.398, -6.018], [-4.012, -5.692, -6.018], [-2.006, 1.294, -6.018], [-4.012, 0.0, -6.018], [-6.018, -4.398, -6.018], [-12.035, -5.692, -6.018], [-2.006, -4.398, -6.018], [-6.018, 2.846, -4.012], [-10.03, -2.846, -4.012], [-6.018, -8.538, -4.012], [-6.018, -2.846, -4.012], [-2.006, -2.846, -4.012], [-8.024, -6.986, -4.012], [-8.024, -1.294, -4.012], [-4.012, -6.986, -4.012], [-4.012, -1.294, -4.012], [-8.024, 4.398, -4.012], [-8.024, -5.692, -2.006], [-6.018, 1.294, -2.006], [-8.024, 0.0, -2.006], [-10.03, -4.398, -2.006], [-4.012, -5.692, -2.006], [-2.006, 1.294, -2.006], [-4.012, 0.0, -2.006], [-6.018, -4.398, -2.006], [-12.035, -5.692, -2.006], [-2.006, -4.398, -2.006], [-6.018, 2.846, 0.0], [-10.03, -2.846, 0.0], [-6.018, -8.538, 0.0], [-6.018, -2.846, 0.0], [-2.006, -2.846, 0.0], [-8.024, -6.986, 0.0], [-8.024, -1.294, 0.0], [-4.012, -6.986, 0.0], [-4.012, -1.294, 0.0], [-8.024, 4.398, 0.0], [-8.024, -5.692, 2.006], [-6.018, 1.294, 2.006], [-8.024, 0.0, 2.006], [-10.03, -4.398, 2.006], [-4.012, -5.692, 2.006], [-2.006, 1.294, 2.006], [-4.012, 0.0, 2.006], [-6.018, -4.398, 2.006], [-12.035, -5.692, 2.006], [-2.006, -4.398, 2.006], [-6.018, 2.846, 4.012], [-10.03, -2.846, 4.012], [-6.018, -8.538, 4.012], [-6.018, -2.846, 4.012], [-2.006, -2.846, 4.012], [-8.024, -6.986, 4.012], [-8.024, -1.294, 4.012], [-4.012, -6.986, 4.012], [-4.012, -1.294, 4.012], [-8.024, 4.398, 4.012], [-8.024, -5.692, 6.018], [-6.018, 1.294, 6.018], [-8.024, 0.0, 6.018], [-10.03, -4.398, 6.018], [-4.012, -5.692, 6.018], [-2.006, 1.294, 6.018], [-4.012, 0.0, 6.018], [-6.018, -4.398, 6.018], [-12.035, -5.692, 6.018], [-2.006, -4.398, 6.018], [-8.022, -7.042, 7.953], [-7.983, 4.333, 7.946], [-8.041, -1.278, 8.021], [-4.017, -7.01, 8.022], [-4.041, -1.239, 8.054], [-2.041, -2.76, 7.931], [-6.016, -2.797, 7.992], [-10.021, -2.86, 8.077], [-6.017, -8.583, 8.07], [-5.998, 2.765, 8.099], [-3.992, -5.58, 9.904], [-8.04, -5.749, 9.918], [-8.075, 0.094, 9.964], [-7.954, 5.562, 9.949], [-2.031, -4.262, 9.917], [-1.965, 1.127, 10.025], [-4.073, -0.049, 10.148], [-10.054, -4.443, 10.116], [-6.081, -4.361, 10.031], [-6.025, 1.298, 10.198], [-7.763, -7.186, 11.77], [-8.689, -0.978, 11.958], [-5.192, -5.907, 12.029], [-7.779, 4.319, 11.991], [-6.023, -2.958, 12.176], [-11.016, -2.003, 12.2], [-2.034, -2.86, 12.051], [-5.775, -8.76, 12.091], [-4.036, -1.176, 12.299], [-5.825, 2.546, 12.521], [-1.741, -0.092, 12.688], [-10.106, -5.005, 12.738], [-3.529, -5.168, 13.485], [-9.237, 0.763, 13.582], [-7.667, -5.828, 13.672], [-8.333, -2.766, 13.513], [-4.51, -8.935, 14.518], [-3.95, -0.044, 14.521], [-7.599, 4.746, 14.642], [-6.661, 1.261, 14.756], [-5.749, -2.28, 14.835], [-7.77, -0.795, 14.808], [-1.61, 0.389, 14.924], [-3.121, -3.507, 15.162], [-5.16, -5.434, 15.079], [-7.283, -4.072, 15.222], [-8.673, 2.649, 15.026], [-6.452, -7.52, 14.968], [-10.61, -1.211, 15.066], [-4.945, 3.38, 15.153], [-9.803, -4.502, 15.338], [-2.813, 1.906, 16.329], [-1.923, -1.421, 16.41], [-8.99, 0.68, 16.464], [-7.6, -6.04, 16.516], [-8.45, -2.371, 16.469], [-4.266, -1.898, 16.74], [-5.147, 1.497, 16.656], [-3.428, -5.323, 16.836], [-10.047, -6.422, 16.723], [-10.871, -2.919, 16.776], [-4.228, -10.665, 16.968], [-5.025, -7.428, 17.063], [-7.398, 2.95, 17.067], [-6.111, -3.851, 17.314], [-6.363, -0.571, 16.962], [-3.444, 0.059, 18.306], [-8.313, -7.944, 18.321], [-2.601, -3.379, 18.291], [-9.146, -4.411, 18.277], [-9.941, -1.072, 18.387], [-1.15, -1.182, 18.681], [-5.988, -9.276, 18.622], [-8.328, 0.942, 18.714], [-6.794, -5.846, 18.736], [-7.532, -2.341, 18.705], [-6.84, 4.893, 19.012], [-3.651, -8.876, 19.057], [-5.998, 1.332, 18.978], [-4.401, -5.43, 18.999], [-5.129, -2.027, 19.064], [-2.653, -1.564, 20.535], [-3.492, 1.857, 20.495], [-9.875, 0.708, 20.542], [-8.37, -6.033, 20.544], [-9.052, -2.748, 20.516], [-10.462, -4.668, 20.562], [-3.137, -7.009, 20.502], [-5.582, 3.275, 20.448], [-3.904, -3.605, 20.519], [-4.763, -0.164, 20.546], [-0.888, 0.549, 20.622], [-5.734, -7.394, 20.454], [-8.073, 2.81, 20.391], [-6.424, -4.07, 20.546], [-7.255, -0.629, 20.563], [-6.85, 4.788, 21.984], [-3.735, -8.722, 22.038], [-6.04, 1.442, 21.968], [-4.311, -5.507, 22.001], [-5.166, -2.082, 21.993], [-1.158, -1.31, 22.396], [-6.038, -9.212, 22.369], [-8.355, 1.012, 22.362], [-6.707, -5.847, 22.322], [-7.517, -2.531, 22.366], [-9.411, -4.376, 22.806], [-9.776, -1.161, 22.701], [-8.281, -7.89, 22.664], [-2.594, -3.388, 22.735], [-3.57, 0.117, 22.738], [-4.353, -10.63, 23.972], [-5.199, -7.205, 23.987], [-7.578, 2.924, 23.893], [-5.624, -4.042, 24.013], [-6.517, -0.527, 23.929], [-10.198, -6.315, 24.282], [-10.856, -2.98, 24.331], [-5.217, 1.606, 24.228], [-3.436, -5.514, 24.3], [-4.359, -1.871, 24.245]]}}, {"contact_face": "(10-10)", "contact_strains_percent": [5.2, -4.2], "area_angstrom2": 91.3, "formula": "Al28In28P55Pd65Si26", "electron_barrier_eV": 1.31, "hole_barrier_eV": 0.92, "interface_energy_J_per_m2": 0.92, "k_mesh": [4, 2, 1], "largest_force_eV_per_angstrom": 0.086, "relaxation_settled": true, "thickest_mixed_layer_angstrom": 1.9, "contact_atoms": 91, "contact_atoms_over_3.6_angstrom_from_the_semiconductors": 57, "structure_from_the_learned_potential": {"lattice_angstrom": [[4.012, 5.692, 0.0], [-12.035, 5.692, 0.0], [-4.665, 3.286, 41.94]], "species": ["Pd", "Pd", "Pd", "Pd", "Pd", "Pd", "Pd", "Pd", "Si", "Si", "P", "Pd", "Pd", "Pd", "Pd", "Al", "Pd", "Pd", "Pd", "Pd", "P", "P", "Al", "Al", "Al", "In", "In", "P", "In", "In", "P", "P", "P", "P", "P", "Al", "P", "P", "Al", "Al", "Al", "In", "In", "In", "In", "P", "P", "P", "P", "Al", "P", "Al", "P", "Al", "P", "Al", "P", "In", "In", "In", "In", "P", "P", "P", "P", "Al", "P", "Al", "P", "Al", "P", "Al", "P", "In", "In", "In", "In", "P", "P", "P", "P", "Al", "P", "Al", "P", "Al", "P", "Al", "P", "In", "In", "In", "In", "P", "P", "P", "P", "Al", "P", "Al", "P", "Al", "P", "Al", "P", "P", "P", "P", "In", "P", "In", "In", "In", "Al", "Al", "Al", "P", "P", "P", "Al", "P", "P", "P", "P", "In", "P", "In", "Pd", "In", "In", "Pd", "Pd", "Pd", "Pd", "Pd", "Si", "Pd", "Pd", "Si", "Pd", "Si", "Si", "Pd", "Pd", "Pd", "Pd", "Pd", "Pd", "Pd", "Pd", "Si", "Si", "Si", "Si", "Pd", "Pd", "Pd", "Pd", "Pd", "Pd", "Pd", "Pd", "Si", "Si", "Si", "Si", "Pd", "Pd", "Pd", "Pd", "Si", "Si", "Si", "Si", "Pd", "Pd", "Pd", "Pd", "Pd", "Pd", "Pd", "Pd", "Pd", "Pd", "Pd", "Pd", "Si", "Si", "Si", "Si", "Pd", "Pd", "Pd", "Pd", "Pd", "Pd", "Pd", "Pd", "Si", "Si", "Si", "Si"], "cartesian_positions_angstrom": [[-6.076, 6.784, -17.46], [-0.998, 2.486, -17.431], [-4.134, 9.336, -17.4], [0.83, 5.055, -17.417], [3.271, 5.373, -16.275], [1.255, 2.792, -15.903], [-3.694, 6.8, -16.151], [-5.726, 4.202, -15.989], [-7.627, 5.617, -16.082], [-5.892, 8.695, -15.864], [1.395, 7.034, -16.058], [-0.922, 7.096, -15.809], [-3.05, 3.749, -15.915], [-8.146, 8.098, -15.807], [-10.013, 5.449, -15.689], [-0.753, 4.481, -15.519], [-1.002, 2.007, -14.568], [-6.058, 6.725, -14.5], [-4.081, 9.122, -14.426], [1.073, 5.599, -14.228], [-2.482, 7.176, -14.104], [-10.412, 7.216, -13.983], [-4.0, 5.245, -14.058], [-8.16, 11.149, -13.866], [-8.313, 6.036, -13.614], [-6.071, 8.225, -12.302], [-1.856, 2.837, -12.219], [0.036, 4.639, -12.205], [-2.078, 8.623, -12.011], [1.905, 3.004, -11.867], [-8.216, 4.376, -11.917], [-3.966, 4.261, -11.92], [-7.935, 9.935, -11.891], [-1.945, 1.33, -10.126], [-2.036, 6.984, -10.054], [0.026, 5.754, -10.122], [-6.012, 6.933, -10.068], [-10.044, 6.993, -9.978], [-8.003, 11.366, -9.994], [-4.01, 5.655, -9.994], [-8.048, 5.698, -9.95], [-1.967, 2.837, -8.068], [-6.024, 8.51, -8.066], [-2.002, 8.525, -8.034], [-10.058, 8.57, -7.996], [0.001, 4.459, -8.07], [-8.021, 10.076, -7.998], [-3.996, 4.371, -7.998], [-8.031, 4.374, -7.988], [-8.024, 5.692, -6.018], [-6.018, 6.986, -6.018], [-4.012, 5.692, -6.018], [-2.006, 6.986, -6.018], [-12.035, 5.692, -6.018], [-10.03, 6.986, -6.018], [0.0, 5.692, -6.018], [-2.006, 1.294, -6.018], [-6.018, 8.538, -4.012], [-6.018, 2.846, -4.012], [2.006, 2.846, -4.012], [-2.006, 2.846, -4.012], [-8.024, 4.398, -4.012], [-4.012, 4.398, -4.012], [-8.024, 10.09, -4.012], [0.0, 4.398, -4.012], [-8.024, 5.692, -2.006], [-6.018, 6.986, -2.006], [-4.012, 5.692, -2.006], [-2.006, 6.986, -2.006], [-12.035, 5.692, -2.006], [-10.03, 6.986, -2.006], [0.0, 5.692, -2.006], [-2.006, 1.294, -2.006], [-6.018, 8.538, 0.0], [-6.018, 2.846, 0.0], [2.006, 2.846, 0.0], [-2.006, 2.846, 0.0], [-8.024, 4.398, 0.0], [-4.012, 4.398, 0.0], [-8.024, 10.09, 0.0], [0.0, 4.398, 0.0], [-8.024, 5.692, 2.006], [-6.018, 6.986, 2.006], [-4.012, 5.692, 2.006], [-2.006, 6.986, 2.006], [-12.035, 5.692, 2.006], [-10.03, 6.986, 2.006], [0.0, 5.692, 2.006], [-2.006, 1.294, 2.006], [-6.018, 8.538, 4.012], [-6.018, 2.846, 4.012], [2.006, 2.846, 4.012], [-2.006, 2.846, 4.012], [-8.024, 4.398, 4.012], [-4.012, 4.398, 4.012], [-8.024, 10.09, 4.012], [0.0, 4.398, 4.012], [-8.024, 5.692, 6.018], [-6.018, 6.986, 6.018], [-4.012, 5.692, 6.018], [-2.006, 6.986, 6.018], [-12.035, 5.692, 6.018], [-10.03, 6.986, 6.018], [0.0, 5.692, 6.018], [-2.006, 1.294, 6.018], [0.05, 4.252, 7.915], [-4.047, 4.382, 7.958], [-7.982, 4.38, 7.958], [-6.074, 8.672, 7.951], [-8.104, 10.152, 8.078], [-2.007, 8.508, 8.062], [-2.037, 2.829, 8.078], [-9.962, 8.412, 8.168], [-4.154, 5.868, 9.794], [-0.022, 5.613, 9.808], [-7.795, 5.626, 9.955], [-6.074, 7.261, 10.002], [-2.025, 6.859, 10.007], [-9.919, 6.706, 10.204], [-8.086, 11.326, 10.207], [-2.085, 1.293, 10.163], [-4.647, 4.495, 11.609], [-6.823, 4.274, 11.774], [-0.204, 4.412, 11.816], [-2.444, 3.254, 12.131], [-8.327, 10.186, 12.32], [-6.37, 8.471, 12.342], [1.022, 6.401, 12.522], [-1.725, 6.868, 12.606], [-9.588, 6.959, 12.745], [-5.611, 5.814, 13.271], [-3.782, 8.414, 13.29], [1.446, 3.747, 13.318], [-0.328, 1.102, 13.415], [-7.61, 7.123, 14.647], [-7.261, 4.698, 14.611], [-5.591, 10.119, 14.669], [-0.538, 5.635, 14.739], [1.799, 5.979, 14.783], [-2.511, 2.691, 14.733], [-0.177, 3.068, 14.916], [-5.251, 7.487, 14.961], [-8.325, 9.98, 14.87], [-3.311, 5.863, 14.985], [-5.293, 2.861, 14.899], [-10.285, 7.21, 15.333], [-5.694, 5.394, 16.313], [-3.626, 8.607, 16.269], [1.421, 4.189, 16.385], [-0.697, 1.111, 16.413], [-10.896, 5.208, 16.651], [-1.797, 6.781, 16.583], [-8.702, 8.365, 16.678], [-3.751, 3.915, 16.52], [0.641, 7.019, 17.064], [-6.269, 8.304, 16.989], [-1.296, 4.045, 16.892], [-8.388, 5.659, 17.036], [-8.98, 10.65, 18.472], [-3.933, 6.499, 18.223], [-10.814, 7.644, 18.223], [-5.647, 3.143, 18.081], [-1.284, 1.938, 18.609], [-4.237, 9.091, 18.54], [0.588, 4.52, 18.634], [-6.384, 6.125, 18.52], [-3.066, 3.566, 18.898], [-6.236, 10.433, 18.912], [-1.225, 6.092, 18.879], [-8.136, 7.812, 18.95], [-0.74, 8.17, 20.262], [-7.886, 9.683, 20.5], [-2.876, 5.474, 20.451], [-9.81, 6.785, 20.369], [-0.129, 0.96, 20.528], [-3.089, 8.069, 20.415], [1.806, 3.539, 20.516], [-5.193, 4.972, 20.31], [1.138, 6.555, 20.323], [-5.834, 7.923, 20.475], [-0.895, 3.796, 20.618], [-7.895, 5.208, 20.312], [-3.296, 3.423, 21.891], [-6.159, 10.576, 21.85], [-1.144, 6.404, 21.928], [-8.174, 7.624, 21.96], [-1.462, 1.871, 22.317], [-4.429, 8.911, 22.273], [0.707, 4.881, 22.242], [-6.347, 6.058, 22.203], [-5.93, 3.54, 22.691], [-8.796, 10.484, 22.635], [-3.863, 6.304, 22.52], [-10.834, 7.672, 22.791], [0.522, 7.232, 23.998], [-6.504, 8.704, 23.96], [-1.386, 4.113, 23.777], [-8.272, 5.362, 23.733], [-3.831, 4.17, 24.208], [-10.787, 5.548, 24.16], [-1.943, 6.739, 24.195], [-8.897, 8.282, 24.2]]}, "structure_relaxed_in_r2scan": {"lattice_angstrom": [[4.012, 5.692, 0.0], [-12.035, 5.692, 0.0], [-4.691, 3.299, 41.962]], "species": ["Pd", "Pd", "Pd", "Pd", "Pd", "Pd", "Pd", "Pd", "Si", "Si", "P", "Pd", "Pd", "Pd", "Pd", "Al", "Pd", "Pd", "Pd", "Pd", "P", "P", "Al", "Al", "Al", "In", "In", "P", "In", "In", "P", "P", "P", "P", "P", "Al", "P", "P", "Al", "Al", "Al", "In", "In", "In", "In", "P", "P", "P", "P", "Al", "P", "Al", "P", "Al", "P", "Al", "P", "In", "In", "In", "In", "P", "P", "P", "P", "Al", "P", "Al", "P", "Al", "P", "Al", "P", "In", "In", "In", "In", "P", "P", "P", "P", "Al", "P", "Al", "P", "Al", "P", "Al", "P", "In", "In", "In", "In", "P", "P", "P", "P", "Al", "P", "Al", "P", "Al", "P", "Al", "P", "P", "P", "P", "In", "P", "In", "In", "In", "Al", "Al", "Al", "P", "P", "P", "Al", "P", "P", "P", "P", "In", "P", "In", "Pd", "In", "In", "Pd", "Pd", "Pd", "Pd", "Pd", "Si", "Pd", "Pd", "Si", "Pd", "Si", "Si", "Pd", "Pd", "Pd", "Pd", "Pd", "Pd", "Pd", "Pd", "Si", "Si", "Si", "Si", "Pd", "Pd", "Pd", "Pd", "Pd", "Pd", "Pd", "Pd", "Si", "Si", "Si", "Si", "Pd", "Pd", "Pd", "Pd", "Si", "Si", "Si", "Si", "Pd", "Pd", "Pd", "Pd", "Pd", "Pd", "Pd", "Pd", "Pd", "Pd", "Pd", "Pd", "Si", "Si", "Si", "Si", "Pd", "Pd", "Pd", "Pd", "Pd", "Pd", "Pd", "Pd", "Si", "Si", "Si", "Si"], "cartesian_positions_angstrom": [[-6.076, 6.782, -17.45], [-1.015, 2.485, -17.465], [-4.123, 9.332, -17.372], [0.805, 5.088, -17.399], [3.278, 5.399, -16.305], [1.27, 2.714, -16.031], [-3.687, 6.782, -16.153], [-5.707, 4.232, -16.026], [-7.638, 5.624, -16.049], [-5.881, 8.706, -15.889], [1.392, 7.067, -16.06], [-0.923, 7.114, -15.797], [-3.017, 3.783, -15.904], [-8.122, 8.145, -15.88], [-10.01, 5.439, -15.671], [-0.689, 4.46, -15.478], [-0.984, 2.063, -14.583], [-6.071, 6.744, -14.507], [-4.073, 9.06, -14.401], [1.052, 5.727, -14.182], [-2.47, 7.112, -14.072], [-10.521, 7.183, -14.016], [-4.022, 5.249, -14.067], [-8.339, 11.134, -13.832], [-8.364, 6.077, -13.632], [-6.051, 8.246, -12.282], [-1.868, 2.837, -12.226], [0.088, 4.608, -12.203], [-2.079, 8.595, -12.0], [1.923, 2.95, -11.846], [-8.193, 4.398, -11.947], [-3.992, 4.265, -11.944], [-7.942, 9.924, -11.892], [-1.945, 1.335, -10.117], [-2.026, 6.97, -10.054], [0.041, 5.736, -10.116], [-6.006, 6.934, -10.064], [-10.04, 6.961, -9.971], [-8.017, 11.354, -9.989], [-4.009, 5.646, -10.0], [-8.034, 5.69, -9.943], [-1.968, 2.836, -8.06], [-6.023, 8.512, -8.058], [-1.995, 8.512, -8.035], [-10.057, 8.56, -7.996], [0.002, 4.449, -8.066], [-8.023, 10.068, -7.997], [-3.998, 4.366, -8.002], [-8.02, 4.362, -7.991], [-8.024, 5.692, -6.018], [-6.018, 6.986, -6.018], [-4.012, 5.692, -6.018], [-2.006, 6.986, -6.018], [-12.035, 5.692, -6.018], [-10.03, 6.986, -6.018], [0.0, 5.692, -6.018], [-2.006, 1.294, -6.018], [-6.018, 8.538, -4.012], [-6.018, 2.846, -4.012], [2.006, 2.846, -4.012], [-2.006, 2.846, -4.012], [-8.024, 4.398, -4.012], [-4.012, 4.398, -4.012], [-8.024, 10.09, -4.012], [0.0, 4.398, -4.012], [-8.024, 5.692, -2.006], [-6.018, 6.986, -2.006], [-4.012, 5.692, -2.006], [-2.006, 6.986, -2.006], [-12.035, 5.692, -2.006], [-10.03, 6.986, -2.006], [0.0, 5.692, -2.006], [-2.006, 1.294, -2.006], [-6.018, 8.538, 0.0], [-6.018, 2.846, 0.0], [2.006, 2.846, 0.0], [-2.006, 2.846, 0.0], [-8.024, 4.398, 0.0], [-4.012, 4.398, 0.0], [-8.024, 10.09, 0.0], [0.0, 4.398, 0.0], [-8.024, 5.692, 2.006], [-6.018, 6.986, 2.006], [-4.012, 5.692, 2.006], [-2.006, 6.986, 2.006], [-12.035, 5.692, 2.006], [-10.03, 6.986, 2.006], [0.0, 5.692, 2.006], [-2.006, 1.294, 2.006], [-6.018, 8.538, 4.012], [-6.018, 2.846, 4.012], [2.006, 2.846, 4.012], [-2.006, 2.846, 4.012], [-8.024, 4.398, 4.012], [-4.012, 4.398, 4.012], [-8.024, 10.09, 4.012], [0.0, 4.398, 4.012], [-8.024, 5.692, 6.018], [-6.018, 6.986, 6.018], [-4.012, 5.692, 6.018], [-2.006, 6.986, 6.018], [-12.035, 5.692, 6.018], [-10.03, 6.986, 6.018], [0.0, 5.692, 6.018], [-2.006, 1.294, 6.018], [0.056, 4.239, 7.9], [-4.029, 4.375, 7.954], [-7.972, 4.366, 7.953], [-6.066, 8.662, 7.946], [-8.092, 10.146, 8.079], [-1.991, 8.5, 8.06], [-2.029, 2.811, 8.079], [-9.951, 8.402, 8.171], [-4.123, 5.867, 9.787], [0.011, 5.597, 9.784], [-7.757, 5.62, 9.933], [-6.046, 7.254, 10.0], [-1.986, 6.846, 10.014], [-9.884, 6.69, 10.202], [-8.049, 11.317, 10.208], [-2.067, 1.265, 10.151], [-4.601, 4.496, 11.599], [-6.762, 4.251, 11.745], [-0.11, 4.325, 11.752], [-2.38, 3.221, 12.094], [-8.252, 10.204, 12.34], [-6.336, 8.459, 12.332], [0.915, 6.401, 12.548], [-1.776, 6.888, 12.632], [-9.635, 6.952, 12.751], [-5.624, 5.804, 13.257], [-3.757, 8.482, 13.336], [1.498, 3.773, 13.33], [-0.405, 1.153, 13.439], [-7.632, 7.165, 14.63], [-7.272, 4.748, 14.658], [-5.602, 10.134, 14.674], [-0.594, 5.561, 14.764], [1.725, 6.041, 14.818], [-2.481, 2.782, 14.716], [-0.154, 3.08, 14.931], [-5.27, 7.49, 14.918], [-8.326, 10.027, 14.893], [-3.329, 5.883, 14.954], [-5.266, 2.791, 15.015], [-10.295, 7.21, 15.365], [-5.666, 5.398, 16.33], [-3.663, 8.611, 16.252], [1.426, 4.203, 16.382], [-0.709, 1.102, 16.421], [-10.872, 5.203, 16.654], [-1.843, 6.717, 16.608], [-8.702, 8.368, 16.668], [-3.717, 3.926, 16.534], [0.611, 7.065, 16.994], [-6.284, 8.263, 16.982], [-1.253, 3.943, 16.981], [-8.365, 5.681, 17.026], [-8.982, 10.643, 18.484], [-3.935, 6.521, 18.244], [-10.864, 7.701, 18.256], [-5.652, 3.089, 18.049], [-1.35, 1.881, 18.605], [-4.252, 9.096, 18.52], [0.62, 4.532, 18.646], [-6.38, 6.169, 18.522], [-3.094, 3.563, 18.934], [-6.243, 10.436, 18.908], [-1.21, 6.084, 18.885], [-8.152, 7.845, 18.961], [-0.774, 8.174, 20.3], [-7.871, 9.684, 20.533], [-2.917, 5.532, 20.435], [-9.836, 6.805, 20.348], [-0.156, 0.966, 20.545], [-3.117, 8.102, 20.408], [1.823, 3.547, 20.554], [-5.216, 4.975, 20.314], [1.108, 6.582, 20.367], [-5.863, 7.955, 20.543], [-0.877, 3.812, 20.608], [-7.904, 5.255, 20.248], [-3.275, 3.488, 21.876], [-6.151, 10.621, 21.852], [-1.174, 6.333, 21.96], [-8.205, 7.604, 21.97], [-1.454, 1.905, 22.329], [-4.401, 8.97, 22.277], [0.686, 4.833, 22.258], [-6.398, 6.004, 22.193], [-5.899, 3.468, 22.699], [-8.802, 10.48, 22.681], [-3.905, 6.363, 22.525], [-10.849, 7.66, 22.835], [0.525, 7.295, 23.982], [-6.539, 8.752, 23.953], [-1.385, 4.033, 23.819], [-8.302, 5.368, 23.765], [-3.849, 4.188, 24.182], [-10.794, 5.549, 24.183], [-1.973, 6.826, 24.17], [-8.893, 8.255, 24.202]]}}, {"contact_face": "(10-10)", "contact_strains_percent": [5.2, -4.2], "area_angstrom2": 91.3, "formula": "Al24In28P51Pd67Si27", "electron_barrier_eV": 1.17, "hole_barrier_eV": 1.06, "interface_energy_J_per_m2": 1.01, "k_mesh": [4, 2, 1], "largest_force_eV_per_angstrom": 0.072, "relaxation_settled": true, "thickest_mixed_layer_angstrom": 1.9, "contact_atoms": 94, "contact_atoms_over_3.6_angstrom_from_the_semiconductors": 60, "structure_from_the_learned_potential": {"lattice_angstrom": [[4.012, 5.692, 0.0], [-12.035, 5.692, 0.0], [-6.586, 0.155, 40.465]], "species": ["Pd", "Pd", "Pd", "Pd", "Pd", "Pd", "Pd", "Pd", "Pd", "Si", "Si", "Si", "Pd", "Pd", "Pd", "In", "Pd", "Pd", "P", "Pd", "Pd", "Pd", "In", "In", "In", "P", "P", "P", "P", "P", "Al", "Al", "P", "Al", "Al", "In", "In", "In", "In", "P", "P", "P", "P", "Al", "P", "Al", "P", "Al", "P", "Al", "P", "In", "In", "In", "In", "P", "P", "P", "P", "Al", "P", "Al", "P", "Al", "P", "Al", "P", "In", "In", "In", "In", "P", "P", "P", "P", "Al", "P", "Al", "P", "Al", "P", "Al", "P", "In", "In", "In", "In", "P", "P", "P", "P", "Al", "P", "Al", "P", "Al", "P", "Al", "P", "P", "P", "P", "P", "In", "In", "In", "In", "Al", "Al", "P", "Al", "Al", "P", "P", "P", "P", "P", "P", "P", "In", "In", "In", "In", "Pd", "Pd", "Pd", "Pd", "Pd", "Pd", "Si", "Pd", "Pd", "Si", "Pd", "Si", "Pd", "Pd", "Si", "Pd", "Pd", "Pd", "Pd", "Pd", "Pd", "Pd", "Si", "Si", "Si", "Si", "Pd", "Pd", "Pd", "Pd", "Pd", "Pd", "Pd", "Pd", "Si", "Si", "Si", "Si", "Pd", "Pd", "Pd", "Pd", "Pd", "Pd", "Pd", "Pd", "Pd", "Pd", "Pd", "Pd", "Si", "Si", "Si", "Si", "Pd", "Pd", "Pd", "Pd", "Si", "Si", "Si", "Si", "Pd", "Pd", "Pd", "Pd", "Pd", "Pd", "Pd", "Pd", "Si", "Si", "Si", "Si"], "cartesian_positions_angstrom": [[-3.111, 3.422, -15.913], [-1.281, 6.096, -15.932], [-8.23, 7.274, -15.771], [-6.006, 10.551, -15.75], [-8.547, 10.299, -14.823], [-5.438, 2.894, -14.658], [-10.505, 7.378, -14.266], [-1.277, 1.696, -14.49], [-3.517, 5.918, -14.3], [-1.504, 4.235, -14.354], [-8.728, 5.589, -13.9], [0.436, 7.027, -14.477], [-4.096, 8.942, -14.124], [0.832, 4.605, -14.25], [-6.326, 5.7, -14.088], [-6.748, 8.515, -13.929], [-3.131, 3.263, -12.992], [-1.048, 6.138, -12.82], [-4.651, 4.959, -12.279], [-8.336, 7.15, -12.143], [-5.153, 7.414, -12.048], [-10.931, 5.533, -12.155], [-2.304, 8.606, -12.09], [-9.152, 9.749, -12.166], [-0.624, 2.083, -12.025], [-4.881, 9.771, -11.839], [0.387, 4.394, -11.81], [-9.956, 7.038, -10.219], [-2.016, 6.966, -10.122], [-6.165, 6.894, -10.027], [-4.096, 5.708, -10.046], [-8.132, 5.526, -9.981], [-1.91, 1.36, -9.935], [0.087, 5.811, -9.988], [-7.95, 11.404, -9.877], [-10.036, 8.522, -8.101], [-6.041, 8.475, -8.074], [-1.992, 8.515, -8.053], [-1.97, 2.92, -7.981], [-4.011, 4.399, -8.04], [0.035, 4.447, -8.02], [-8.044, 4.309, -7.964], [-8.0, 10.044, -7.974], [-8.024, 5.692, -6.018], [-6.018, 6.986, -6.018], [-4.012, 5.692, -6.018], [-2.006, 6.986, -6.018], [-12.035, 5.692, -6.018], [-10.03, 6.986, -6.018], [0.0, 5.692, -6.018], [-2.006, 1.294, -6.018], [-6.018, 8.538, -4.012], [-6.018, 2.846, -4.012], [2.006, 2.846, -4.012], [-2.006, 2.846, -4.012], [-8.024, 4.398, -4.012], [-4.012, 4.398, -4.012], [-8.024, 10.09, -4.012], [0.0, 4.398, -4.012], [-8.024, 5.692, -2.006], [-6.018, 6.986, -2.006], [-4.012, 5.692, -2.006], [-2.006, 6.986, -2.006], [-12.035, 5.692, -2.006], [-10.03, 6.986, -2.006], [0.0, 5.692, -2.006], [-2.006, 1.294, -2.006], [-6.018, 8.538, 0.0], [-6.018, 2.846, 0.0], [2.006, 2.846, 0.0], [-2.006, 2.846, 0.0], [-8.024, 4.398, 0.0], [-4.012, 4.398, 0.0], [-8.024, 10.09, 0.0], [0.0, 4.398, 0.0], [-8.024, 5.692, 2.006], [-6.018, 6.986, 2.006], [-4.012, 5.692, 2.006], [-2.006, 6.986, 2.006], [-12.035, 5.692, 2.006], [-10.03, 6.986, 2.006], [0.0, 5.692, 2.006], [-2.006, 1.294, 2.006], [-6.018, 8.538, 4.012], [-6.018, 2.846, 4.012], [2.006, 2.846, 4.012], [-2.006, 2.846, 4.012], [-8.024, 4.398, 4.012], [-4.012, 4.398, 4.012], [-8.024, 10.09, 4.012], [0.0, 4.398, 4.012], [-8.024, 5.692, 6.018], [-6.018, 6.986, 6.018], [-4.012, 5.692, 6.018], [-2.006, 6.986, 6.018], [-12.035, 5.692, 6.018], [-10.03, 6.986, 6.018], [0.0, 5.692, 6.018], [-2.006, 1.294, 6.018], [0.028, 4.332, 7.939], [-8.032, 4.318, 7.932], [-8.051, 10.088, 8.044], [-4.033, 4.468, 8.082], [-2.048, 2.893, 7.974], [-6.059, 8.524, 8.068], [-1.981, 8.525, 8.068], [-10.002, 8.46, 8.108], [-0.09, 5.656, 9.869], [-8.027, 5.495, 9.957], [-2.032, 1.248, 9.924], [-8.012, 11.364, 10.061], [-3.959, 5.763, 10.123], [-6.096, 6.931, 10.088], [-1.955, 7.079, 10.144], [-9.976, 6.899, 10.13], [-2.16, 2.76, 11.528], [-0.428, 4.23, 11.725], [-7.686, 4.149, 11.895], [-6.798, 7.751, 12.022], [-9.509, 7.9, 12.539], [-7.583, 10.614, 12.686], [-1.814, 8.05, 12.686], [-3.791, 5.066, 12.748], [1.697, 4.879, 12.737], [-0.226, 2.115, 12.791], [-5.417, 9.128, 13.329], [-7.678, 5.959, 13.392], [-1.015, 5.466, 13.569], [-3.019, 2.034, 13.558], [-6.053, 7.129, 14.774], [-3.71, 7.247, 14.736], [-5.615, 4.674, 14.83], [1.008, 5.633, 14.902], [3.317, 6.072, 14.904], [-1.091, 2.872, 14.986], [1.286, 3.047, 14.898], [-7.961, 8.754, 15.003], [-7.886, 4.123, 15.046], [-10.001, 5.869, 15.039], [-2.954, 4.422, 15.287], [-1.097, 7.565, 15.379], [-7.637, 6.188, 16.382], [-5.62, 8.998, 16.378], [-2.649, 1.805, 16.482], [-0.548, 4.834, 16.452], [-2.525, 6.312, 16.82], [-7.464, 10.611, 16.726], [-4.498, 3.583, 16.897], [-9.537, 7.707, 16.734], [2.139, 4.643, 17.006], [-2.951, 8.998, 17.156], [0.012, 1.965, 17.188], [-4.994, 6.258, 17.117], [-0.503, 6.902, 18.428], [-9.477, 5.442, 18.344], [-2.489, 4.111, 18.264], [-7.552, 8.375, 18.184], [0.098, 4.228, 18.689], [-5.039, 8.4, 18.648], [-2.008, 1.284, 18.71], [-6.956, 5.776, 18.691], [-10.119, 8.384, 19.056], [-3.198, 6.884, 19.1], [-8.2, 11.104, 19.023], [-5.15, 4.186, 19.108], [-1.201, 5.121, 20.537], [-6.291, 9.383, 20.464], [-3.136, 2.553, 20.518], [-8.157, 6.858, 20.514], [1.531, 5.252, 20.63], [-7.54, 3.838, 20.44], [-0.454, 2.3, 20.349], [-5.457, 6.598, 20.695], [-8.637, 9.335, 20.696], [-1.472, 7.791, 20.484], [-10.498, 6.33, 20.425], [-3.524, 5.024, 20.692], [-10.325, 8.231, 22.05], [-3.109, 7.072, 22.08], [-8.171, 11.407, 22.075], [-5.183, 3.964, 22.033], [0.0, 4.218, 22.473], [-5.069, 8.5, 22.369], [-1.933, 1.591, 22.419], [-7.041, 5.587, 22.329], [-7.698, 8.603, 22.838], [-0.394, 6.833, 22.571], [-9.474, 5.391, 22.485], [-2.484, 4.085, 22.855], [2.087, 4.666, 23.947], [-3.015, 9.248, 23.942], [-0.089, 2.057, 24.113], [-5.149, 6.283, 23.813], [-9.708, 7.837, 24.371], [-2.327, 6.65, 24.303], [-7.548, 10.865, 24.367], [-4.566, 3.415, 24.34]]}, "structure_relaxed_in_r2scan": {"lattice_angstrom": [[4.012, 5.692, 0.0], [-12.035, 5.692, 0.0], [-6.569, 0.114, 40.5]], "species": ["Pd", "Pd", "Pd", "Pd", "Pd", "Pd", "Pd", "Pd", "Pd", "Si", "Si", "Si", "Pd", "Pd", "Pd", "In", "Pd", "Pd", "P", "Pd", "Pd", "Pd", "In", "In", "In", "P", "P", "P", "P", "P", "Al", "Al", "P", "Al", "Al", "In", "In", "In", "In", "P", "P", "P", "P", "Al", "P", "Al", "P", "Al", "P", "Al", "P", "In", "In", "In", "In", "P", "P", "P", "P", "Al", "P", "Al", "P", "Al", "P", "Al", "P", "In", "In", "In", "In", "P", "P", "P", "P", "Al", "P", "Al", "P", "Al", "P", "Al", "P", "In", "In", "In", "In", "P", "P", "P", "P", "Al", "P", "Al", "P", "Al", "P", "Al", "P", "P", "P", "P", "P", "In", "In", "In", "In", "Al", "Al", "P", "Al", "Al", "P", "P", "P", "P", "P", "P", "P", "In", "In", "In", "In", "Pd", "Pd", "Pd", "Pd", "Pd", "Pd", "Si", "Pd", "Pd", "Si", "Pd", "Si", "Pd", "Pd", "Si", "Pd", "Pd", "Pd", "Pd", "Pd", "Pd", "Pd", "Si", "Si", "Si", "Si", "Pd", "Pd", "Pd", "Pd", "Pd", "Pd", "Pd", "Pd", "Si", "Si", "Si", "Si", "Pd", "Pd", "Pd", "Pd", "Pd", "Pd", "Pd", "Pd", "Pd", "Pd", "Pd", "Pd", "Si", "Si", "Si", "Si", "Pd", "Pd", "Pd", "Pd", "Si", "Si", "Si", "Si", "Pd", "Pd", "Pd", "Pd", "Pd", "Pd", "Pd", "Pd", "Si", "Si", "Si", "Si"], "cartesian_positions_angstrom": [[-3.143, 3.397, -15.916], [-1.252, 6.14, -15.967], [-8.215, 7.341, -15.817], [-6.017, 10.595, -15.765], [-8.549, 10.286, -14.874], [-5.448, 2.873, -14.651], [-10.469, 7.379, -14.302], [-1.24, 1.692, -14.484], [-3.52, 5.966, -14.385], [-1.489, 4.226, -14.451], [-8.669, 5.654, -13.999], [0.471, 7.008, -14.468], [-4.086, 8.974, -14.054], [0.837, 4.537, -14.307], [-6.294, 5.677, -14.036], [-6.739, 8.525, -13.969], [-3.084, 3.301, -13.016], [-1.063, 6.048, -12.885], [-4.586, 4.945, -12.273], [-8.339, 7.118, -12.144], [-5.209, 7.425, -12.048], [-10.955, 5.567, -12.155], [-2.274, 8.598, -12.077], [-9.176, 9.748, -12.219], [-0.658, 2.106, -12.005], [-4.894, 9.773, -11.836], [0.352, 4.408, -11.789], [-9.97, 7.004, -10.237], [-2.019, 6.969, -10.102], [-6.185, 6.891, -10.014], [-4.108, 5.724, -10.039], [-8.133, 5.508, -9.98], [-1.918, 1.333, -9.913], [0.077, 5.786, -9.946], [-7.992, 11.361, -9.887], [-10.045, 8.508, -8.108], [-6.043, 8.474, -8.059], [-1.991, 8.517, -8.048], [-1.979, 2.918, -7.978], [-4.016, 4.407, -8.04], [0.032, 4.43, -7.996], [-8.046, 4.311, -7.958], [-8.011, 10.031, -7.964], [-8.024, 5.692, -6.018], [-6.018, 6.986, -6.018], [-4.012, 5.692, -6.018], [-2.006, 6.986, -6.018], [-12.035, 5.692, -6.018], [-10.03, 6.986, -6.018], [0.0, 5.692, -6.018], [-2.006, 1.294, -6.018], [-6.018, 8.538, -4.012], [-6.018, 2.846, -4.012], [2.006, 2.846, -4.012], [-2.006, 2.846, -4.012], [-8.024, 4.398, -4.012], [-4.012, 4.398, -4.012], [-8.024, 10.09, -4.012], [0.0, 4.398, -4.012], [-8.024, 5.692, -2.006], [-6.018, 6.986, -2.006], [-4.012, 5.692, -2.006], [-2.006, 6.986, -2.006], [-12.035, 5.692, -2.006], [-10.03, 6.986, -2.006], [0.0, 5.692, -2.006], [-2.006, 1.294, -2.006], [-6.018, 8.538, 0.0], [-6.018, 2.846, 0.0], [2.006, 2.846, 0.0], [-2.006, 2.846, 0.0], [-8.024, 4.398, 0.0], [-4.012, 4.398, 0.0], [-8.024, 10.09, 0.0], [0.0, 4.398, 0.0], [-8.024, 5.692, 2.006], [-6.018, 6.986, 2.006], [-4.012, 5.692, 2.006], [-2.006, 6.986, 2.006], [-12.035, 5.692, 2.006], [-10.03, 6.986, 2.006], [0.0, 5.692, 2.006], [-2.006, 1.294, 2.006], [-6.018, 8.538, 4.012], [-6.018, 2.846, 4.012], [2.006, 2.846, 4.012], [-2.006, 2.846, 4.012], [-8.024, 4.398, 4.012], [-4.012, 4.398, 4.012], [-8.024, 10.09, 4.012], [0.0, 4.398, 4.012], [-8.024, 5.692, 6.018], [-6.018, 6.986, 6.018], [-4.012, 5.692, 6.018], [-2.006, 6.986, 6.018], [-12.035, 5.692, 6.018], [-10.03, 6.986, 6.018], [0.0, 5.692, 6.018], [-2.006, 1.294, 6.018], [0.023, 4.328, 7.931], [-8.039, 4.319, 7.936], [-8.061, 10.074, 8.044], [-4.046, 4.466, 8.078], [-2.061, 2.9, 7.962], [-6.064, 8.52, 8.061], [-1.99, 8.525, 8.059], [-10.013, 8.447, 8.111], [-0.113, 5.67, 9.843], [-8.019, 5.484, 9.968], [-2.049, 1.262, 9.92], [-8.043, 11.362, 10.052], [-3.971, 5.747, 10.13], [-6.119, 6.947, 10.094], [-1.984, 7.073, 10.124], [-9.99, 6.863, 10.137], [-2.154, 2.78, 11.504], [-0.427, 4.229, 11.671], [-7.591, 4.153, 11.926], [-6.8, 7.764, 12.039], [-9.534, 7.922, 12.506], [-7.599, 10.592, 12.72], [-1.787, 8.017, 12.652], [-3.746, 5.032, 12.764], [1.686, 4.876, 12.727], [-0.242, 2.115, 12.802], [-5.383, 9.139, 13.318], [-7.683, 5.973, 13.395], [-1.004, 5.438, 13.554], [-3.019, 2.017, 13.552], [-6.07, 7.162, 14.789], [-3.729, 7.222, 14.725], [-5.607, 4.686, 14.854], [1.001, 5.656, 14.921], [3.316, 6.071, 14.902], [-1.094, 2.875, 14.985], [1.3, 3.069, 14.871], [-7.972, 8.785, 15.078], [-7.87, 4.116, 15.026], [-9.997, 5.89, 15.08], [-2.956, 4.434, 15.315], [-1.122, 7.545, 15.376], [-7.638, 6.197, 16.369], [-5.605, 9.031, 16.367], [-2.65, 1.83, 16.49], [-0.549, 4.826, 16.454], [-2.536, 6.32, 16.832], [-7.47, 10.63, 16.746], [-4.496, 3.557, 16.894], [-9.549, 7.743, 16.746], [2.136, 4.664, 17.029], [-2.955, 9.014, 17.145], [0.007, 2.015, 17.177], [-5.022, 6.33, 17.141], [-0.482, 6.891, 18.438], [-9.462, 5.462, 18.346], [-2.503, 4.171, 18.295], [-7.554, 8.396, 18.186], [0.072, 4.218, 18.693], [-5.026, 8.438, 18.646], [-1.993, 1.308, 18.71], [-6.96, 5.77, 18.695], [-10.129, 8.372, 19.073], [-3.193, 6.919, 19.102], [-8.171, 11.146, 19.033], [-5.165, 4.174, 19.09], [-1.164, 5.142, 20.568], [-6.27, 9.372, 20.474], [-3.144, 2.535, 20.524], [-8.143, 6.852, 20.53], [1.558, 5.24, 20.615], [-7.514, 3.81, 20.464], [-0.46, 2.296, 20.358], [-5.447, 6.578, 20.714], [-8.616, 9.334, 20.673], [-1.474, 7.795, 20.495], [-10.471, 6.313, 20.467], [-3.494, 4.997, 20.638], [-10.311, 8.249, 22.049], [-3.094, 7.008, 22.078], [-8.164, 11.398, 22.104], [-5.148, 3.993, 22.035], [0.055, 4.264, 22.489], [-5.052, 8.476, 22.368], [-1.912, 1.584, 22.408], [-7.016, 5.578, 22.33], [-7.701, 8.631, 22.859], [-0.396, 6.869, 22.619], [-9.435, 5.339, 22.513], [-2.431, 4.049, 22.839], [2.105, 4.64, 24.044], [-3.038, 9.223, 23.913], [-0.057, 2.072, 24.131], [-5.15, 6.338, 23.821], [-9.688, 7.846, 24.38], [-2.337, 6.636, 24.308], [-7.565, 10.826, 24.391], [-4.58, 3.4, 24.322]]}}], "notes_on_the_results": {"notes": ["in 2 of its 3 cells the two crystals have mixed, so the interface isn't abrupt: the barrier there is that of the mixed layer found, and not of the contact's own crystal and face, and the interface energy includes the heat of that reaction, as far as this thin cell and short search let it go", "the search could add or remove atoms at the chemical potentials given, as if from a reservoir, and the interface energy includes what that gained; had the two crystals been their only source, with pure elements left over or the alloy's proportions shifted, the same cells would give 1.56 J/m², or less if those elements reacted in turn"]}, "run_times": ["structure search with the learned potential PET-MAD, 3 runs (197 to 248 atoms): 863 to 1,351 s each on 16 vCPUs (AMD EPYC).", "r²SCAN relaxation in our DFT code (248 atoms): 352 s on 60 vCPUs (Intel Xeon).", "r²SCAN single point in our DFT code (248 atoms): 974 s on 60 vCPUs (Intel Xeon).", "r²SCAN relaxation in our DFT code, 2 runs (197 to 202 atoms): 259 to 639 s each on 16 vCPUs (Intel Xeon).", "r²SCAN single point in our DFT code, 2 runs (197 to 202 atoms): 326 to 415 s each on 16 vCPUs (Intel Xeon)."]}